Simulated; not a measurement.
{"formula": "BaSrCu2Se2F2", "space_group": "P4mm", "property": "point defect", "of": {"defect": "N on Se's site", "site": ["Se", "1a", 0, 0, 0.501]}, "method": {"name": "HSE06 supercell at one k-point, with the atoms held where r²SCAN left them after a search in PBEsol, and corrected for its size", "program": "VASP 6.6.1, with our DFT code for the band gap and the permittivities, and pydefect 0.10.1 for the correction"}, "notes": ["Charges from +1 to −1 were calculated, in a supercell of 64 atoms whose images lie 11.7 Å apart. There, at one mean-value k-point, away from Γ, VASP relaxed eleven defect structures with PBEsol, and then, with r²SCAN, the best at each charge that the defect held. A relaxation stops, often at its first step in the second functional, once it is predicted to gain under 4 meV more in the first or 8 meV in the second, and that gain is counted. One that runs out of steps may have up to 50 meV left. The size correction (after Kumagai and Oba) uses a static permittivity of 11.9 to 13.1 by axis. Of two sites it is on the one that is lowest at a charge of −1, by 0.01 eV in PBEsol. Its other charges were started only there, and on another site its levels may differ.", "Only the nearest neighbours are listed, so longer bonds may be left out.", "The remaining notes are on the crystal's structure and ground state.", "r²SCAN puts Cu's and Ag's filled d levels too high, so such a compound's gap is typically 0.6 to 1.1 eV too narrow, and can close."], "caution": "Some of these results are doubtful; see the notes after them.", "values": {"host_band_gap_eV": 2.53, "stable_charges": [0, -1], "transition_levels": [{"charges": "0/-1", "above_valence_band_eV": 0.91, "below_conduction_band_eV": 1.62}]}, "structure": {"cell": {"a": 4.134, "c": 9.022}, "sites": [["Ba", "1a", 0, 0, 0], ["Sr", "1b", 0.5, 0.5, 0.3323], ["Cu", "2c", 0.5, 0, 0.659], ["Se", "1a", 0, 0, 0.501], ["Se", "1b", 0.5, 0.5, 0.8199], ["F", "2c", 0.5, 0, 0.1803]], "relaxed_in": "r²SCAN", "starting_structure": "a calculated one from the Open Quantum Materials Database"}, "ground_state": {"method": "r²SCAN", "program": "our DFT code", "energy_above_hull_meV_per_atom": 6, "magnetic_order": "none"}, "notes_on_the_results": {"notes": ["VASP then ran HSE06 on four of the defect's structures and on the perfect cell, with the atoms held. Those are the states that were stable in r²SCAN or might become so, and the hybrid hasn't tested any other charge. The valence-band top is the perfect cell's highest level, moved by r²SCAN's step from its k-point to the true top, and the gap of 2.5 eV is HSE06's by our DFT code.", "As the Fermi level rises through the gap, the defect's charge goes from 0 to −1. (0/−1) lies 0.91 eV above the valence-band top and 1.62 eV below the conduction-band bottom. No positive state was found to be stable in the gap (though the crossing (+1/0) lies only 0.26 eV inside the valence band).", "Counting from the valence-band top, the study from r²SCAN's energies, in the same gap, has (+1/0) at 0.34 eV; (0/−1) at 1.07 eV.", "At a charge of −1, it has 4 Cu at 1.97 to 2.01 Å and 4 Sr at 3.26 to 3.30 Å, where Se had 4 Cu at 2.51 Å and 4 Sr at 3.30 Å. At a charge of 0, with one unpaired electron and 47% of the atoms' spin on one N, it has 4 Cu at 1.93 Å, where Se had 4 Cu at 2.51 Å and 4 Sr at 3.30 Å (of which 4 Sr are now 3.60 to 3.64 Å away), and lies 0.6 Å off the site.", "HSE06 often makes so wide a gap too narrow, by a few tenths of an eV or, in the widest, by over 2 eV, so levels may lie further from one edge or both than is given, and one just inside the true gap may be missed."], "on_the_method": {"known_error": "Only two deep acceptors' levels were checked, which were 0.06 and 0.13 eV deeper than measured."}}, "run_times": {"this_property": ["Our DFT code, r²SCAN single point (8 atoms, 64 k-points): 7 s on 4 vCPUs (Intel Xeon).", "Our DFT code, HSE06 single point (8 atoms, 64 k-points): 15 s on 16 vCPUs (AMD EPYC).", "Our DFT code, r²SCAN single point with band energies (8 atoms, 128 k-points, bands at 4 k-points): 12 s on 4 vCPUs (Intel Xeon).", "Our DFT code, r²SCAN DFPT Γ-point phonons, permittivity and Born charges with their ground state (8 atoms, 100 k-points, further k-points of its own for the field's response): 36 s on 16 vCPUs (AMD EPYC).", "pydefect, finite-size charge corrections, 18 runs: 2 to 4 s each on 4 vCPUs, summing to 44 s.", "Its runs, timed or not, include those on the perfect crystal, and the semilocal search for the defect's structures."]}}